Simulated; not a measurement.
{"formula": "Ca4Al6O12(SO4)", "space_group": "I-43m", "property": "band gap under pressure", "method": {"name": "r²SCAN, from cells of slightly less and more volume with the shape and atoms relaxed, at 0 K", "program": "dft", "known_error": "In our tests of r²SCAN on nine mostly stiff crystals without moments, the gap's dE/d ln V was on average 1.0 eV from the measured one and its dE/dP 7 meV per GPa, though a soft crystal's error per GPa can be many times that."}, "notes": ["The remaining notes are on the crystal's structure and ground state.", "The gap in r²SCAN is typically 20 to 30% too narrow, by our tests."], "structure": {"cell": {"a": 9.083}, "sites": [["Ca", "8c", 0.1873, 0.1873, 0.1873], ["Al", "12d", 0.25, 0.5, 0], ["S", "2a", 0, 0, 0], ["O", "8c", 0.4058, 0.4058, 0.4058], ["O", "24g", 0.1463, 0.1463, 0.4289]], "relaxed_in": "r²SCAN", "starting_structure": "a calculated one from the Materials Project"}, "values": {"gap_slope_with_pressure_meV_per_GPa": 53.7, "gap_slope_with_log_volume_eV": -5.04, "least_direct_gap_slope_with_log_volume_eV": -4.55, "hydrostatic_bulk_modulus_GPa": 93.9}, "ground_state": {"method": "r²SCAN", "program": "dft", "energy_above_hull_meV_per_atom": 37, "band_gap_eV": 5.41, "magnetic_order": "none"}, "notes_on_the_results": {"notes": ["With 2% less and more volume (steps of 0.02 in ln V), and the shape and atoms relaxed, the pressure changes by +1.95 and −1.80 GPa, which is a bulk modulus of 93.9 GPa.", "The r²SCAN gap changes by +102 meV when squeezed and by −99 meV when stretched, so dE/d ln V is −5.04 eV and dE/dP is 53.7 meV per GPa.", "The least direct gap changes by +92 meV when squeezed and by −90 meV when stretched, so its dE/d ln V is −4.55 eV and its dE/dP is 48.4 meV per GPa.", "The remaining notes are on the crystal's structure and ground state.", "Another structure of this formula, one from the Materials Project in space group Aem2, lies 28 meV per atom below the crystal."]}, "run_times": {"this_property": ["r²SCAN relaxation in a fixed cell, 3 runs (27 atoms, 5×5×5 k-mesh): from 10 s (1 step) to 17 s (4 steps) on 16 vCPUs (AMD EPYC), summing to 42 s.", "r²SCAN single point with band energies, 3 runs (27 atoms, 3×3×3 k-mesh, bands at 9 k-points): 11 to 12 s each on 4 vCPUs (AMD EPYC), summing to 35 s.", "Together these used 14 vCPU-minutes."]}}